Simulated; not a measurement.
{"formula": "TiS2", "space_group": "R-3m", "property": "point defect", "of": {"defect": "interstitial S"}, "method": {"name": "HSE06 supercell at one k-point, with the atoms held where r²SCAN+rVV10 left them after a search in PBEsol, and corrected for its size", "program": "VASP 6.6.1, with our DFT code for the band gap and the permittivities, our DFT code for the step to the valence-band top, and pydefect 0.10.1 for the correction", "known_error": "This sort of defect wasn't checked systematically, but donors' levels deeper than 0.1 eV were 0.3 eV from measured ones on average, and anion vacancies' 0.5 eV. Any check of this hybrid's levels against measurement, here or in the notes, used r²SCAN's step from the supercell's highest filled level to the valence-band top. None was repeated with the hybrid's own step, which is used here. That step is calculated in our DFT code, and is taken to be the same in VASP."}, "notes": ["Charges from +2 to −2 were calculated, in a supercell of 48 atoms whose images lie 10.1 Å apart. There, at one mean-value k-point, away from Γ, VASP relaxed twelve defect structures with PBEsol, and then, with r²SCAN+rVV10, the best at each charge that the defect held. A relaxation stops, often at its first step in the second functional, once it is predicted to gain under 4 meV more in the first or 8 meV in the second, and that gain is counted. One that runs out of steps may have up to 50 meV left. The size correction (after Kumagai and Oba) uses a static permittivity of 6 to 130 by axis.", "Only the nearest neighbours are listed, so longer bonds may be left out."], "caution": "The crystal's structure or ground state is in some doubt; see the notes after the results.", "structure": {"cell": {"a": 3.41, "c": 18.91}, "sites": [["Ti", "3a", 0, 0, 0], ["S", "6c", 0, 0, 0.4076]], "relaxed_in": "r²SCAN+rVV10", "starting_structure": "a calculated one from the Materials Project"}, "values": {"host_band_gap_eV": 0.66, "stable_charges": [2, 0], "transition_levels": [{"charges": "+2/0", "above_valence_band_eV": 0.39, "below_conduction_band_eV": 0.26}]}, "ground_state": {"method": "r²SCAN+rVV10", "program": "our DFT code", "energy_above_hull_meV_per_atom": 27, "magnetic_order": "none"}, "notes_on_the_results": {"notes": ["VASP then ran HSE06 on three of the defect's structures and on the perfect cell, with the atoms held. Those are the states that were stable in r²SCAN or might become so, and the hybrid hasn't tested any other charge. The valence-band top is the perfect cell's highest level, moved by HSE06's own step from its k-point to the true top, and the gap of 0.7 eV is HSE06's by our DFT code. The step from the perfect cell's highest filled level to the valence-band top is 0.60 eV, by two HSE06 runs in our DFT code on r²SCAN+rVV10's structures: the perfect supercell at its one k-point, and the crystal's own cell on a k-mesh. Having only one k-point shifts that level, usually downwards through the exact exchange, and counting the step from it cancels that error.", "As the Fermi level rises through the gap, the defect's charge goes from +2 to 0. (+2/0) lies 0.39 eV above the valence-band top and 0.26 eV below the conduction-band bottom. It takes more than one electron at once (negative U), and there the charge +1 lies 0.25 eV higher by a hydrogen-like estimate. No negative state was found to be stable in the gap.", "Counting from the valence-band top, the study from r²SCAN+rVV10's energies, in the same gap, has (+2/0) at 0.37 eV.", "At a charge of 0, it has 1 S at 2.02 Å, and one S atom has moved 1.2 Å away from it. At a charge of +2, it has 2 S at 2.07 Å.", "The remaining notes are on the crystal's structure and ground state.", "The crystal's relaxation moved far from the starting structure.", "The crystal lies 27 meV per atom above another structure of this formula, one from the Materials Project in space group P-3m1.", "In r²SCAN+rVV10, a gap as narrow as this crystal's is often half the real one, or less."]}, "run_times": {"this_property": ["Our DFT code, r²SCAN single point, 2 runs (3 atoms): 5 s (196 k-points) and 6 s (722 k-points) on 4 vCPUs (AMD EPYC).", "Our DFT code, r²SCAN single point with band energies, 3 runs (3 atoms, 432 k-points): from 5 s (bands at 8 k-points) to 7 s (bands at 214 k-points) on 4 vCPUs (AMD EPYC), summing to 17 s.", "Our DFT code, HSE06 single point with band energies (3 atoms, 256 k-points, bands at 1 k-point): 15 s on 16 vCPUs (AMD EPYC).", "Our DFT code, HSE06 single point (3 atoms, 256 k-points): 9 s on 16 vCPUs (AMD EPYC).", "Our DFT code, r²SCAN DFPT Γ-point phonons, permittivity and Born charges with their ground state (3 atoms, 722 k-points, 3,136-point k-mesh for the density and further k-points of its own for the field's response): 26 s on 16 vCPUs (AMD EPYC).", "pydefect, finite-size charge corrections, 12 runs: 3 to 4 s each on 4 vCPUs (AMD EPYC), summing to 40 s.", "Our DFT code, HSE06 single point of the perfect supercell for the step to the valence-band top (48 atoms, 1 k-point): 24 s on 16 vCPUs (Intel Xeon).", "Our DFT code, HSE06 single point with band edges for the step to the valence-band top (3 atoms, 324 k-points): 13 s on 16 vCPUs (Intel Xeon).", "Its runs, timed or not, include those on the perfect crystal, and the semilocal search for the defect's structures."]}}